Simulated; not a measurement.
{"formula": "Sr2YBiO6", "space_group": "P2_1/c", "property": "refractive index and optical absorption", "method": {"name": "r²SCAN by independent particles, moved to HSE06's gap, without excitons, local fields, phonons or spin–orbit coupling", "program": "dft", "known_error": "In our tests on 54 crystals with direct gaps over 1.2 eV, it missed the refractive index measured below the gap by 3% on average, while Abbe numbers were about a quarter too high, and absorption near the edge was often only half the measured."}, "notes": ["If p, d or f levels of Bi form a band edge, spin–orbit coupling mixes them, which can brighten a weak or forbidden transition, though not one that parity forbids.", "The onsets share the error of HSE06's gap. In our tests on 150 semiconductors to which it gave 1 to 4 eV, HSE06 missed the measured gap by 0.3 eV on average, and was up to about 1 eV too narrow in ionic ones.", "The remaining notes are on the crystal's structure and ground state.", "The gap in r²SCAN is typically 20 to 30% too narrow, by our tests."], "caution": "The crystal's structure or ground state is in some doubt; see the notes after the results.", "values": {"refractive_index_at_long_wavelengths": 1.97, "electronic_permittivity": 3.89, "refractive_index_at_589_nm": 2.02, "refractive_index_at_589_nm_by_polarisation": {"nearly perpendicular to the ab plane": 2.01, "along b": 2.02, "at 5° from a": 2.03}, "birefringence_at_long_wavelengths": 0.013, "birefringence_at_589_nm": 0.013, "abbe_number": 26, "onset_of_direct_absorption_at_1_per_μm_eV": 4.19, "onset_above_band_gap_eV": 0.37, "onset_of_direct_absorption_at_10_per_μm_eV": 4.44, "direct_absorption_at_589_nm_per_μm": 0, "efficiency_of_an_ideal_solar_cell_0.5_μm_thick_by_direct_absorption_percent": 0.0}, "structure": {"cell": {"a": 5.891, "b": 6.006, "c": 10.24, "beta": 124.98}, "sites": [["Sr", "4e", 0.2609, 0.0429, 0.75], ["Y", "2a", 0, 0, 0], ["Bi", "2d", 0.5, 0, 0.5], ["O", "4e", 0.1676, 0.0312, 0.2585], ["O", "4e", 0.2616, 0.7001, 0.047], ["O", "4e", 0.353, 0.2151, 0.0497]], "relaxed_in": "r²SCAN", "starting_structure": "a calculated one from the Alexandria database"}, "ground_state": {"method": "r²SCAN", "program": "dft", "energy_above_hull_meV_per_atom": 0, "magnetic_order": "none"}, "notes_on_the_results": {"notes": ["Every transition is moved up by 1.08 eV, which makes the least direct gap 4.03 eV, as in HSE06. The band gap in HSE06 is 3.82 eV, and without phonons nothing is absorbed between the two.", "The transition across r²SCAN's least direct gap, at Γ, is forbidden or nearly so: its Kane energy 2|p|²/m is under 0.01 eV. The first transition at that point whose mean Kane energy is 1 eV or more lies 0.32 eV higher.", "The polarisations' onsets lie close together: their spread, from where one reaches 1 per μm to where all do, is 0.04 eV.", "Up to 11 eV, the mean ε₂, smoothed, has peaks of 4.5 at 4.8 eV and 6.2 at 8.2 eV.", "The remaining notes are on the crystal's structure and ground state.", "Learned potentials relaxed some other structures of this formula and put them higher, and DFT didn't calculate them, so one may still be lower."]}, "run_times": {"this_property": ["HSE06 single point with band energies (20 atoms, 36 k-points, bands at 9 k-points): 41 s on 16 vCPUs (AMD EPYC).", "r²SCAN single point with independent-particle optics, 2 runs (20 atoms, 60 k-points): 27 s (1 k-point for the optics, 63 empty bands) and 7.6 min (93 empty bands) on 4 vCPUs (AMD EPYC).", "Together these used 43 vCPU-minutes."]}}